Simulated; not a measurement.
{"formula": "YAl3N4", "space_group": "Cm", "property": "a dopant's or impurity's charge states, levels and formation energy", "of": {"defect": "Sc on Y's site"}, "series": ["Guests on Y's site in YAl3N4 (Cm)", "Sc on Y's site in different crystals"], "results": {"r²SCAN": {"method": {"name": "r²SCAN supercell at one k-point, searched from several starting structures in PBEsol, corrected for its size, and set against HSE06's band edges, with the energies of the states that are stable or nearly so from a larger supercell of 144 atoms", "program": "VASP 6.6.1 for the supercells and the alignment of the band edges, and our DFT code for the host's permittivities, gap in HSE06 and competing phases, with our own scripts for the search, the relaxations and the size correction", "known_error": "As it's run here, against 16 measured levels of s and p elements on a site (12 in Si or Ge), this method was 0.09 eV off on average, or 7% of the gap (34% at worst), where guessing mid-gap is 31% off. That passed our mark. It gave no value for 2 more. The tests of the method as it's run here weren't blind: the calculation, and our rules for which values count, were refined after results on those cases had been seen, though nothing was fitted to them. Formation energies were checked only for 8 interstitial 3d metals in Si, and were 0.43 eV (16%) from measured ones on average, and mostly too low.", "formation_energies": "They are VASP's, all lowered by 0.08 eV, which is our DFT code's difference from it on single points at a charge of 0, each with its own elements. That is because VASP's PAW files here are lighter."}, "values": {"host_band_gap_in_HSE06_eV": 3.71, "stable_charges": [0], "transition_levels": [], "formation_energy_with_fermi_level_at_valence_band_top_eV": {"0": -0.94}, "formation_energy_with_fermi_level_in_mid_gap_eV": -0.94, "growth_for_these_energies": {"favours_the_defect": "most", "chemical_potentials_from_elements_at_0_K_eV": {"Sc": -3.33, "Y": -2.89}, "in_equilibrium_with": ["the phases into which the crystal would decompose, in its place", "solid YN from the Materials Project", "solid ScN from the Materials Project"]}}, "bader_charges": {"method": "Bader's partition of r²SCAN's density in our DFT code, on VASP's structures and spins, in units of e. They are usually much smaller than formal charges.", "by_the_cell's_charge": {"0": {"guest": 1.86, "atom_that_it_replaces": 1.93, "nearest_neighbours": [{"element": "N", "count": 4, "mean_charge": -2.26, "in_the_perfect_crystal": -2.27}]}}}, "second_code": {"method": "Our DFT code repeated the stable states in r²SCAN as single points on VASP's structures and spins, with its own PAW files and its own energies of the elements. It then searched each for a lower electronic state, with the spin free and the atoms held. The structures, the band edges, any change in a larger supercell and any hydrogen-like estimate are taken from the first calculation, so those aren't checked. For a localised carrier only the closed shell at its structure was repeated, since its energy is taken from that.", "formation_energy_from_the_elements_in_mid_gap": {"VASP_eV": -1.29, "dft_eV": -1.38, "difference_as_percent": -6.6}, "search_by_charge": {"0": "It found no state more than 0.05 eV lower."}}}, "HSE06": {"method": {"name": "HSE06 supercell at one k-point, with the atoms relaxed from where r²SCAN left them after a search in PBEsol, and corrected for its size, with r²SCAN's changes of energy in a larger supercell of 144 atoms", "program": "Our DFT code, after the semilocal runs in VASP 6.6.1, with our own scripts for the search, the relaxations and the size correction", "known_error": "As it's run here, against 18 measured levels of s and p elements on a site (13 in Si or Ge), this method was 0.08 eV off on average, or 9% of the gap (36% at worst), and mostly too high, where guessing mid-gap is 32% off. That passed our mark. The tests of the method as it's run here weren't blind: the calculation, and our rules for which values count, were refined after results on those cases had been seen, though nothing was fitted to them."}, "values": {"host_band_gap_eV": 3.73, "stable_charges": null, "transition_levels": [{"charges": "+1/0", "above_valence_band_eV": null, "below_conduction_band_eV": null}]}}, "DD-RSH-CAM": {"method": {"name": "DD-RSH-CAM supercell at one k-point, with the atoms relaxed from where r²SCAN left them after a search in PBEsol, and corrected for its size, with r²SCAN's changes of energy in a larger supercell of 144 atoms", "program": "Our DFT code, after the semilocal runs in VASP 6.6.1, with our own scripts for the search, the relaxations and the size correction", "known_error": "As it's run here, against 16 measured levels of s and p elements on a site (13 in Si or Ge), this method was 0.10 eV off on average, or 10% of the gap (42% at worst), and mostly too high, where guessing mid-gap is 31% off. That passed our mark. It gave no value for 2 more. The tests of the method as it's run here weren't blind: the calculation, and our rules for which values count, were refined after results on those cases had been seen, though nothing was fitted to them."}, "values": {"host_band_gap_eV": 4.26, "stable_charges": null, "transition_levels": [{"charges": "+2/+1", "above_valence_band_eV": null, "below_conduction_band_eV": null}, {"charges": "+1/0", "above_valence_band_eV": null, "below_conduction_band_eV": null}]}}}, "formation_energy_from_the_elements_in_mid_gap": {"about": "The guest comes from its element at 0 K, and any atom that it replaces returns to its own, so no compound limits their chemical potentials. The Fermi level is in the middle of HSE06's gap, and each method has its own lowest charge there. The elements have r²SCAN's structures and magnetic orders in each method, but for weak moments and moves worth under 0.05 eV, and any change that r²SCAN found in a larger supercell is added in each. Unless it's noted otherwise, the r²SCAN and rev-vdW-DF2 values are VASP's, shifted by our DFT code's difference from it on single points in r²SCAN. The HSE06 value comes from the same code and supercells as its levels, with no dispersion forces. The rev-vdW-DF2 value comes from single points in VASP on r²SCAN's structures and spins, at each charge within 0.5 eV of the lowest in r²SCAN. HSE06's and rev-vdW-DF2's formation energies haven't been checked against measurements. HSE06's value rests on elemental Sc and Y, and a hybrid is poorly suited to a metal with partly filled d bands.", "r²SCAN": {"program": "VASP, shifted towards our DFT code", "charge": 0, "energy_eV": -1.38}, "HSE06": {"program": "our DFT code", "charge": 0, "energy_eV": -1.4, "by_charge_with_fermi_level_at_valence_band_top_eV": {"0": -1.4}}, "rev-vdW-DF2": {"program": "VASP, shifted towards our DFT code", "charge": 0, "energy_eV": -1.36}, "agreement": {"on_the_sign": "they agree", "spread_eV": 0.04, "spread_as_percent_of_the_mean_size": 3}}, "explaining_quantities": {"about": "These are for the first supercell, and the charges that came out stable, except those whose energy is only an estimate. Each functional relaxes from the last one's structure, and stops once it's predicted to gain under 8 meV more (16 in r²SCAN, after its first step), so distances may be a few hundredths of an Å off its own minimum, or still the last one's. One k-point can split bonds that should be equal, by as much as 6% for a soft centre in a narrow gap, and so a splitting of that size doesn't show a real distortion. A guest's move off its site may be false too. Orbitals are Kohn–Sham ones at the supercell's one k-point, which misses the band edges, and count from that functional's own valence-band top with no correction for the cell's charge, so they aren't transition levels. The nearest atoms needn't all be bonded.", "host_band_edges_on_r²SCAN's_structure_with_the_mean_potentials_aligned": {"r²SCAN": {"valence_band_top_eV": 0.0, "conduction_band_bottom_eV": 2.99}, "HSE06": {"valence_band_top_eV": -0.67, "conduction_band_bottom_eV": 3.04}}, "host_static_permittivity_in_r²SCAN_principal_values": [9.7, 9.8, 11.6], "r²SCAN": {"moments_and_shares": "within VASP's atomic spheres", "nearest_atoms_of_the_replaced_atom_Å": {"N": [2.13, 2.13, 2.2, 2.21]}, "by_charge": {"+1": {"is_settled": false, "nearest_atoms_Å": {"N": [2.01, 2.02, 2.08, 2.09]}, "guest_off_its_site_Å": 0.04, "largest_move_of_a_host_atom_Å": 0.15, "percent_of_the_trapped_carrier_on_the_guest": 1}, "0": {"no_atom_moved_in_this_functional": true, "nearest_atoms_Å": {"N": [2.01, 2.01, 2.09, 2.1]}, "guest_off_its_site_Å": 0.01, "largest_move_of_a_host_atom_Å": 0.12, "the_cell's_moment_μB": 0, "highest_filled_orbital": {"eV": -0.06, "percent_on_the_guest": 1}, "lowest_empty_orbital": {"eV": 3.79, "percent_on_the_guest": 1}}}}, "HSE06": {"moments_and_shares": "Hirshfeld's and Voronoi's, in our DFT code", "nearest_atoms_of_the_replaced_atom_Å": {"N": [2.12, 2.12, 2.19, 2.21]}, "by_charge": {"+1": {"is_settled": false, "nearest_atoms_Å": {"N": [2.0, 2.01, 2.07, 2.09]}, "guest_off_its_site_Å": 0.04, "largest_move_of_a_host_atom_Å": 0.18, "the_cell's_moment_μB": 1, "moment_on_the_guest_μB": 0.0, "highest_filled_orbital": {"eV": -0.03, "percent_on_the_guest": 0}, "lowest_empty_orbital": {"eV": 0.87, "percent_on_the_guest": 0}}, "0": {"is_settled": false, "nearest_atoms_Å": {"N": [2.0, 2.0, 2.08, 2.09]}, "guest_off_its_site_Å": 0.01, "largest_move_of_a_host_atom_Å": 0.12, "the_cell's_moment_μB": 0, "highest_filled_orbital": {"eV": -0.06, "percent_on_the_guest": 1}, "lowest_empty_orbital": {"eV": 4.58, "percent_on_the_guest": 1}}}}, "DD-RSH-CAM": {"moments_and_shares": "Hirshfeld's and Voronoi's, in our DFT code", "nearest_atoms_of_the_replaced_atom_Å": {"N": [2.12, 2.12, 2.19, 2.21]}, "by_charge": {"+2": {"is_settled": false, "nearest_atoms_Å": {"N": [2.0, 2.01, 2.07, 2.12]}, "guest_off_its_site_Å": 0.28, "largest_move_of_a_host_atom_Å": 0.98, "the_cell's_moment_μB": 0, "highest_filled_orbital": {"eV": -0.1, "percent_on_the_guest": 2}, "lowest_empty_orbital": {"eV": 4.35}}, "+1": {"is_settled": false, "nearest_atoms_Å": {"N": [2.0, 2.01, 2.08, 2.09]}, "guest_off_its_site_Å": 0.05, "largest_move_of_a_host_atom_Å": 0.2, "the_cell's_moment_μB": 1, "moment_on_the_guest_μB": 0.0, "highest_filled_orbital": {"eV": -0.04, "percent_on_the_guest": 0}, "lowest_empty_orbital": {"eV": 1.92, "percent_on_the_guest": 0}}, "0": {"is_settled": false, "nearest_atoms_Å": {"N": [2.0, 2.0, 2.09, 2.09]}, "guest_off_its_site_Å": 0.01, "largest_move_of_a_host_atom_Å": 0.12, "the_cell's_moment_μB": 0, "highest_filled_orbital": {"eV": -0.06, "percent_on_the_guest": 0}, "lowest_empty_orbital": {"eV": 5.19, "percent_on_the_guest": 1}}}}}, "structure": {"host": {"relaxed_in": "r²SCAN", "relaxed_by": "our DFT code", "cell": {"a": 11.845, "b": 3.271, "c": 5.736, "beta": 118.34}, "sites": [["Y", "2a", 0, 0, 0], ["Al", "2a", 0.2359, 0, 0.8852], ["Al", "2a", 0.4979, 0, 0.4855], ["Al", "2a", 0.7508, 0, 0.414], ["N", "2a", 0.053, 0, 0.6809], ["N", "2a", 0.3036, 0, 0.2896], ["N", "2a", 0.5731, 0, 0.2669], ["N", "2a", 0.7878, 0, 0.784]], "starting_structure": "an ordered model of a disordered alloy, made by putting other elements into a structure from the Materials Project or the Crystallography Open Database and relaxing it with the learned potential PET-OMat"}, "defect_in_r²SCAN": {"supercell_vectors_Å": [[0.0, -9.812, 0.0], [9.133, 0.0, 5.029], [-8.634, -4.906, 5.067]], "the_16_nearest_atoms_from_the_guest_by_charge_Å": {"+1, not settled": [["N", 0.11, -1.54, 1.29], ["N", 0.13, 1.54, 1.3], ["N", 1.43, 0.02, -1.51], ["N", -1.83, 0.02, -1.01], ["Al", 3.1, 0.02, -0.52], ["Al", -1.35, 1.59, 2.41], ["Al", 1.82, -1.58, 2.09], ["Al", -1.34, 0.03, -2.9], ["N", 2.83, 0.02, 1.5], ["Al", -1.35, -1.58, 2.45], ["Al", 1.84, 1.62, 2.09], ["Al", -2.78, -1.61, -0.52], ["Y", 0.02, 3.26, 0.04], ["Y", 0.03, -3.26, 0.03], ["Al", -2.78, 1.65, -0.54], ["Al", 1.35, -1.6, -2.56]], "0": [["N", 0.14, -1.53, 1.29], ["N", 0.14, 1.53, 1.29], ["N", 1.43, 0.0, -1.52], ["N", -1.83, 0.0, -1.02], ["Al", 3.09, 0.0, -0.54], ["Al", 1.84, -1.61, 2.07], ["Al", -1.32, 0.0, -2.92], ["Al", 1.84, 1.61, 2.07], ["Al", -1.33, 1.61, 2.44], ["N", 2.85, 0.0, 1.49], ["Al", -1.33, -1.61, 2.44], ["Y", 0.02, 3.24, 0.01], ["Y", 0.02, -3.25, 0.01], ["Al", -2.78, -1.63, -0.54], ["Al", -2.78, 1.63, -0.54], ["Al", 1.36, 1.63, -2.56]]}}}, "notes": {"on all the methods": ["Charges from +2 to −2 were calculated, in a supercell of 72 atoms whose images lie 9.8 Å apart. There, at one mean-value k-point, away from Γ, VASP relaxed 36 defect structures with PBEsol, and then, with r²SCAN, the best at each charge that the defect held. A relaxation stops, often at its first step in the second functional, once it is predicted to gain under 4 meV more in the first or 8 meV in the second (16 after its first step), and that gain is counted. One that runs out of steps may have up to 50 meV left. The size correction (after Kumagai and Oba) uses a static permittivity of 9.7 to 11.6 by axis. Of the structures in PBEsol, 4 began from random distortions, at a charge of 0. Where PBEsol left other forms near the best there, the lowest few were relaxed in r²SCAN too. Last, three in PBEsol began from the best structure of a nearby charge, which led to a lower state at a charge of +2. That stage, with its finds carried to nearby charges, lowered the first supercell's own state by 0.09 eV at +2.", "An electron that might trap itself beside it wasn't sought.", "Only the nearest neighbours are listed, so longer bonds may be left out.", "Every value leaves out spin–orbit coupling, which in r²SCAN hardly changes the host's gap.", "The host was relaxed with its symmetry kept. On a coarser k-mesh that both codes took, VASP's gap with the supercell's PAW files differs from our DFT code's in HSE06 by −0.021 eV (−0.6%), and in DD-RSH-CAM by −0.032 eV (−0.8%).", "DD-RSH-CAM's share of exact exchange comes from the electronic permittivity in r²SCAN, and wasn't made self-consistent. Fitted to the screening in the random-phase approximation on r²SCAN's bands, its inverse range is 1.39 Å⁻¹.", "The search can still miss a lower structure. In 91 settled defects of a random sample, twelve further random starting structures at each charge that they held lowered the least energy at some Fermi level by over 0.1 eV in 11, in r²SCAN's first supercell. The median of those falls was 0.4 eV (17% of the gap), and the largest 1.9 eV. Counting unstable charges too, 27 of 424 states fell by over 0.1 eV. This record's values include no such further random structures.", "At a charge of +2, the search's last stage replaced its earlier state, for a gain of under 0.5 eV. That earlier state could still be the lower in a larger supercell or a hybrid.", "To scale any error here, 0.1 eV is 2.7% of this crystal's gap in HSE06. The tests and other runs of ours that the methods' notes cite mostly used earlier builds of the programs."], "on r²SCAN": ["Its formation energy is below zero at every Fermi level, so either the crystal takes up this defect in bulk, or a competing phase that would limit it isn't listed.", "Aligned by the mean electrostatic potential, HSE06's valence-band top lies 0.67 eV below r²SCAN's, and its conduction-band bottom 0.05 eV above r²SCAN's, whose gap is 2.99 eV with the supercell's settings. Unless it is said below, a deep level stays put while those edges move, so its depth changes by that edge's shift.", "With r²SCAN, VASP also relaxed the states that are stable or nearly so in a larger supercell, of 144 atoms whose images lie 12.4 Å apart, and corrected them likewise. That changed their energies by −0.04 eV at +1 with the hole trapped and −0.01 eV at 0. The results include those changes, while the structures and the relaxation that follows a capture are the first cell's. Any other charge takes the change of the nearest one that was repeated without a trapped carrier. Counting from the valence-band top, the first cell alone gave (+1/0) at 0.19 eV. Not all of that is settled.", "At a charge of 0, it has 4 N at 2.01 to 2.10 Å, where Y had 4 N at 2.12 to 2.21 Å. At a charge of +1 the defect has the localised hole. It is shared by two N, which close from 2.98 to 2.80 Å and hold 26% and 20% of its orbital.", "At a charge of +2 it or the atoms near it can rearrange, but the best such structure that was found misses being stable by 0.55 eV where it comes nearest: it has 4 N at 2.01 to 2.13 Å, where Y had 4 N at 2.12 to 2.21 Å, and lies 0.3 Å off the site, and one Al atom has moved 1.0 Å towards the defect's site, and two N have formed a bond of 1.60 Å.", "These energies put the crystal 276 meV per atom above its competing phases of other formulas, so it is taken as level with them, which narrows the chemical potentials' range or fixes them.", "The following capture's numbers are only for information, and aren't settled, since the energy of one of its two charges isn't. At a charge of +1 the defect can capture an electron from the conduction-band bottom, which frees 3.49 eV. The atoms then move, by 1.6 amu^½ Å in mass-weighted distance, and give 0.47 eV to phonons, so the emission peaks at 3.02 eV. Of that relaxation, 0.19 eV is the correction for the cell's size, mostly for the ions' polarisation beyond it. The motion and its forces are only those within the cell. By the forces that set off that motion, the phonons' mean energy is 64 meV, and so the Huang–Rhys factor is 7.4. That makes the band 0.41 eV wide at half its height in the cold, and 0.44 eV at 300 K. The two states' parabolas cross 4.8 eV up, which is the classical barrier to capture without light. Any error in HSE06's gap passes into these energies.", "Where Sc has a partly filled d or f shell, its levels are less sure, since r²SCAN misplaces such a shell.", "A hole traps itself beside it by 0.22 eV, and in the perfect crystal by perhaps 0.18 eV, so the defect hardly binds it, and the energy and levels at a charge of +1 aren't counted.", "These numbers aren't settled, and are only for information. With the Fermi level at the valence-band top, the formation energy came out at −0.61 eV at a charge of +2 and −1.16 eV at +1. A localised carrier's energy is from an orbital of the distorted cell without it, and moves with its band edge from r²SCAN to HSE06. Counted from the valence-band top, the runs put the level (+1/0) at 0.22 eV.", "N₂ is taken as no richer than at 1000 K and 1 bar, and all else is at 0 K. No growth is in equilibrium with so unstable a crystal. ", "In GaN, two holes that spread as far over their neighbours as this one still came out about 0.2 eV too deep, or 6% of its gap, in the larger supercell. HSE06 often makes so wide a gap too narrow, by a few tenths of an eV or, in the widest, by over 2 eV, so levels may lie further from one edge or both than is given, and one just inside the true gap may be missed. The edges' error also passes into the formation energies of charged states, and of those with a shallow or localised carrier.", "The chemical potentials rest on energies at 0 K in r²SCAN, by our DFT code, of the elements, the host and any competing phases, each relaxed within its symmetry and searched for lower magnetic states in small cells. Those phases were picked from lists of known and predicted crystals by earlier calculations and learned potentials' estimates, so one may have been missed. Unmeasured cells that seem to be only the host with a little of the guest weren't counted.", "The formation energy depends only on the difference between the two chemical potentials, and other pairs may give the same."], "on HSE06": ["Our DFT code then relaxed the perfect cell and four of the defect's structures in HSE06, on the same lattice. The perfect cell's atoms moved by up to 0.01 Å, which gained 0.02 eV, and the defect's structures were given the same moves beforehand. The valence-band top and the gap of 3.73 eV are HSE06's by our DFT code for the crystal's own cell, whose atoms were relaxed likewise, but on a k-mesh and with its symmetry kept. That widened the gap by 0.02 eV.", "The study in r²SCAN has these doubts. A hole traps itself beside it by 0.22 eV, and in the perfect crystal by perhaps 0.18 eV, so the defect hardly binds it, and the energy and levels at a charge of +1 aren't counted. The hybrid started only from its structures, so a level beside a charge of +1 isn't settled here either.", "A carrier is widely spread in the hybrid. In so small a cell such a hole's exchange with itself and the size correction tend to make its level too deep, and it may really be shallow. The levels beside a charge of +1 aren't settled.", "At each structure's end our DFT code searched for a lower electronic state, with the net spin free. The atoms were held in that search, so it can miss a state that is lower only once they have moved. For the states that count it found none more than 0.03 eV lower.", "With r²SCAN, VASP also relaxed the states that are stable or nearly so in a larger supercell, of 144 atoms whose images lie 12.4 Å apart, and corrected them likewise. That changed their energies by −0.04 eV at +1 and −0.01 eV at 0. HSE06 wasn't run in that cell, and its energies at those charges are given the same changes. Any other charge takes the change of the nearest one that was repeated without a trapped carrier. Where its own hole is spread and not trapped, that state takes the change of the one without it.", "As the Fermi level rises through the gap, the defect's charge seems to go from +1 to 0. (+1/0) isn't settled, and came out 0.09 eV above the valence-band top and 3.64 eV below the conduction-band bottom. No negative state was found to be stable in the gap.", "Counting from the valence-band top, the study from r²SCAN's energies, in HSE06's gap of 3.71 eV on r²SCAN's structure, has (+1/0) at 0.22 eV. That study's energy at a charge of +1 isn't plain r²SCAN's, whose self-interaction tends to spread a carrier. The trapped hole's energy is taken from its orbital, as calculated in the same structure without that carrier. Not all of that study's levels are settled.", "At a charge of 0, it has 4 N at 2.00 to 2.09 Å, where Y had 4 N at 2.12 to 2.21 Å. At a charge of +1, with one unpaired electron and 70% of the atoms' spin on two N, it has 4 N at 2.00 to 2.09 Å, where Y had 4 N at 2.12 to 2.21 Å.", "At a charge of +2 it can rearrange, but the best such structure that was found misses being stable by 0.32 eV where it comes nearest: it has 4 N at 2.00 to 2.12 Å, where Y had 4 N at 2.12 to 2.21 Å, and lies 0.3 Å off the site, and one Al atom has moved 1.0 Å towards the defect's site, and two N have formed a bond of 1.60 Å.", "The defect's own relaxation in HSE06 gained 0.02 eV at +2, 0.02 eV at +1 and 0.00 eV at 0. At a charge of +1 a carrier has a wide orbital, which in so small a cell gains up to 0.15 eV too much by exchange with itself, so it may be bound that much less.", "Where Sc has a partly filled d or f shell, its levels are less sure, since its starting structures and spins come from semilocal functionals, and a hybrid too can misplace such a shell.", "HSE06 often makes so wide a gap too narrow, by a few tenths of an eV or, in the widest, by over 2 eV, so levels may lie further from one edge or both than is given, and one just inside the true gap may be missed.", "The search can miss holes that are trapped on separate anions, and the hybrid was given a further start for them only where its notes say so, on one choice of atoms. So a state with several holes may lie lower than any here, by some tenths of an eV or more, which would move or add levels on the valence band's side."], "on DD-RSH-CAM": ["Our DFT code then relaxed the perfect cell and four of the defect's structures in DD-RSH-CAM, on the same lattice. The perfect cell's atoms moved by up to 0.01 Å, which gained 0.03 eV, and the defect's structures were given the same moves beforehand. The valence-band top and the gap of 4.26 eV are DD-RSH-CAM's by our DFT code for the crystal's own cell, whose atoms were relaxed likewise, but on a k-mesh and with its symmetry kept. That widened the gap by 0.04 eV. DD-RSH-CAM's share of exact exchange falls from 100% at short range to 20% at long range, which is the inverse of the crystal's electronic permittivity, and is half way between at 0.3 Å.", "The study in r²SCAN has these doubts. A hole traps itself beside it by 0.22 eV, and in the perfect crystal by perhaps 0.18 eV, so the defect hardly binds it, and the energy and levels at a charge of +1 aren't counted. The hybrid started only from its structures, so a level beside a charge of +1 isn't settled here either.", "At a charge of +2 the atoms that have moved form a chain of bonds from the defect to its own image, and that structure has no energy from a larger supercell. In r²SCAN, 58 other states with such a chain rose in one by a median of 0.4 eV (6% of the gap) more than is usual for their crystal and charge, so the energy and levels at that charge aren't settled.", "At each structure's end our DFT code searched for a lower electronic state, with the net spin free. The atoms were held in that search, so it can miss a state that is lower only once they have moved. For the states that count it found none more than 0.03 eV lower.", "With r²SCAN, VASP also relaxed the states that are stable or nearly so in a larger supercell, of 144 atoms whose images lie 12.4 Å apart, and corrected them likewise. That changed their energies by −0.04 eV at +1 and −0.01 eV at 0. DD-RSH-CAM wasn't run in that cell, and its energies at those charges are given the same changes. Any other charge takes the change of the nearest one that was repeated without a trapped carrier. Where its own hole is spread and not trapped, that state takes the change of the one without it.", "As the Fermi level rises through the gap, the defect's charge seems to go from +2 to +1, then 0. (+2/+1) isn't settled, and came out 0.21 eV above the valence-band top and 4.05 eV below the conduction-band bottom. (+1/0) isn't settled, and came out 0.57 eV above the valence-band top and 3.69 eV below the conduction-band bottom. No negative state was found to be stable in the gap.", "Counting from the valence-band top, the study from r²SCAN's energies, in HSE06's gap of 3.7 eV, has (+1/0) at 0.22 eV. That puts (+1/0) 3.49 eV below HSE06's conduction-band bottom. That study's energy at a charge of +1 isn't plain r²SCAN's, whose self-interaction tends to spread a carrier. The trapped hole's energy is taken from its orbital, as calculated in the same structure without that carrier. Not all of that study's levels are settled.", "At a charge of 0, it has 4 N at 2.00 to 2.09 Å, where Y had 4 N at 2.12 to 2.21 Å. At a charge of +1, with one unpaired electron and 78% of the atoms' spin on two N, it has 4 N at 2.00 to 2.09 Å, where Y had 4 N at 2.12 to 2.21 Å. At a charge of +2, it has 4 N at 2.00 to 2.12 Å, where Y had 4 N at 2.12 to 2.21 Å, and lies 0.3 Å off the site, and one Al atom has moved 1.0 Å towards the defect's site, and two N have formed a bond of 1.60 Å.", "The defect's own relaxation in DD-RSH-CAM gained 0.04 eV at +2, 0.05 eV at +1 and 0.00 eV at 0.", "The following capture's numbers are only for information, and aren't settled, since its level isn't. At a charge of +1 the defect can capture an electron from the conduction-band bottom, which frees 3.69 eV. The atoms then move, by 2.0 amu^½ Å in mass-weighted distance, and give 0.71 eV to phonons, so the emission peaks at 2.98 eV. Of that relaxation, 0.14 eV is the correction for the cell's size, mostly for the ions' polarisation beyond it. The motion and its forces are only those within the cell. By the forces that set off that motion, the phonons' mean energy is 65 meV, and so the Huang–Rhys factor is 11. That makes the band 0.51 eV wide at half its height in the cold, and 0.55 eV at 300 K. The two states' parabolas cross 3.1 eV up, which is the classical barrier to capture without light. Any error in DD-RSH-CAM's gap passes into these energies.", "Where Sc has a partly filled d or f shell, its levels are less sure, since its starting structures and spins come from semilocal functionals, and a hybrid too can misplace such a shell. That near the valence-band top, and at so high a charge, (+2/+1) may not lie in the gap at all, given the error of the correction for the cell's size.", "The search can miss holes that are trapped on separate anions, and the hybrid was given a further start for them only where its notes say so, on one choice of atoms. So a state with several holes may lie lower than any here, by some tenths of an eV or more, which would move or add levels on the valence band's side.", "This Sc has no valence electron left to give once the defect's charge is 0, so at +2 the further holes are on the host's atoms."]}, "run_times": ["HSE06 single point, with a search for lower states, in our DFT code (72 atoms): 175 s on 8 vCPUs (AMD EPYC).", "HSE06 relaxation, with a search for lower states, in our DFT code, 5 runs (72 atoms): 117 to 1,383 s each on 8 vCPUs (AMD EPYC, Intel Xeon).", "HSE06 band edges of the host in our DFT code (8 atoms): 15 s on 16 vCPUs (AMD EPYC).", "HSE06 relaxation of the host's own cell in our DFT code (8 atoms): 34 s on 8 vCPUs (AMD EPYC).", "HSE06 band edges of the host in our DFT code (8 atoms): 35 s on 8 vCPUs (Intel Xeon).", "DD-RSH-CAM single point, with a search for lower states, in our DFT code, 2 runs (72 atoms): 261 to 414 s each on 8 vCPUs (AMD EPYC, Intel Xeon).", "DD-RSH-CAM relaxation, with a search for lower states, in our DFT code, 5 runs (72 atoms): 179 to 1,627 s each on 8 vCPUs (AMD EPYC, Intel Xeon).", "DD-RSH-CAM band edges of the host in our DFT code (8 atoms): 25 s on 16 vCPUs (AMD EPYC).", "DD-RSH-CAM relaxation of the host's own cell in our DFT code (8 atoms): 42 s on 8 vCPUs (AMD EPYC).", "DD-RSH-CAM band edges of the host in our DFT code (8 atoms): 39 s on 8 vCPUs (AMD EPYC).", "HSE06 single point of a reference in our DFT code, 2 runs (2 atoms): 32 to 66 s each on 8 vCPUs (AMD EPYC, Intel Xeon).", "r²SCAN single point, with a search for lower states, in our DFT code, 3 runs (72 atoms): 29 to 59 s each on 8 vCPUs (AMD EPYC, Intel Xeon).", "r²SCAN single point of a reference in our DFT code, 2 runs (2 atoms): 8 to 10 s each on 8 vCPUs (AMD EPYC, Intel Xeon)."]}